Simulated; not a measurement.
{"formula": "Ni2InO4", "space_group": "Fd-3m", "property": "magnetic ordering temperature, exchange couplings and magnons", "method": {"name": "r²SCAN linear response, with a classical Monte Carlo", "program": "The DFT code and UppASD 6.0.2"}, "notes": ["The spins are turned slightly, with all the electrons free to relax, and the energy is mapped on E = −Σ J e·e over pairs of unit vectors, so a positive J favours parallel spins.", "The response leaves out the U with which the crystal was relaxed.", "The Curie–Weiss temperature is much rougher than an ordering temperature, and can have the wrong sign where couplings compete.", "A coupling's neighbours are the number of such pairs that an atom of its first site has, on average.", "The remaining notes are on the crystal's structure and ground state.", "r²SCAN+U can choose the wrong magnetic order, or give one to a crystal that really has none."], "caution": "Some of these results are doubtful; see the notes after them.", "structure": {"origin_choice": 2, "cell": {"a": 8.528}, "sites": [["Ni", "16c", 0, 0, 0], ["In", "8b", 0.375, 0.375, 0.375], ["O", "32e", 0.2357, 0.2357, 0.2357]], "relaxed_in": "r²SCAN+U (U = 2.4 eV on Ni)", "starting_structure": "a calculated one from the Open Quantum Materials Database"}, "values": {"curie_temperature_K": 203, "mean_field_temperature_K": 256, "curie_weiss_temperature_K": 256, "model_keeps_the_order": true, "magnon_bandwidth_meV": 126, "spin_wave_stiffness_meV_Å2": 262, "exchange_stiffness_pJ_per_m": 4.1, "mean_spins_with_what_they_induce_μB": {"Ni": 1.5}, "chief_couplings": [{"pair": "Ni–Ni", "distance_Å": 3.01, "neighbours": 6, "J_meV": 7.15}, {"pair": "Ni–Ni", "distance_Å": 5.22, "neighbours": 12, "J_meV": -0.28}, {"pair": "Ni–Ni", "distance_Å": 6.03, "neighbours": 6, "J_meV": 4.79}, {"pair": "Ni–Ni", "distance_Å": 6.03, "neighbours": 6, "J_meV": -0.06}]}, "ground_state": {"method": "r²SCAN+U", "program": "dft", "energy_above_hull_meV_per_atom": 63, "magnetic_order": "ferromagnetic"}, "notes_on_the_results": {"notes": ["An oxide or a halide without a gap is often a false metal, whose couplings can be far from the real crystal's.", "In this calculation it is a metal.", "All of one atom's couplings add up to: Ni +66.1 meV. The model fades them out between 12 and 24 Å, and each sum is of the faded ones, though the chief couplings are given whole.", "In the model this order is stable against every small turn, so no spiral, canting or other order lies lower.", "The magnons are from linear spin-wave theory without anisotropy. The higher magnons would be broadened by the electrons' spin flips.", "The response is on a k-mesh of 512 points, with a smearing of 0.1 eV.", "A metal's distant couplings converge slowly. In our test on 142 metals of up to 16 atoms, by the force theorem, a k-mesh 1.5 times as fine, with the couplings faded out by 36 Å, changed the mean-field temperature by a median 1%. It changed those stiffnesses and magnon speeds that we would give as values by a median 3%, and one in ten by over 14%, and it reversed the order's stability against small turns in 9 of the metals.", "The remaining notes are on the crystal's structure and ground state.", "The crystal comes out as a metal with its U, which suits insulators: a U favours moments, and an order of charges or orbitals that would open a gap can be missed."]}, "run_times": {"this_property": ["r²SCAN single point (14 atoms, 5×5×5 k-mesh, spin-polarised, light settings): 9 s on 4 vCPUs (AMD EPYC).", "r²SCAN single point with exchange couplings (14 atoms, 8×8×8 k-mesh, spin-polarised): 14 min on 4 vCPUs (Intel Xeon).", "UppASD, classical Heisenberg Monte Carlo temperature scan with the model's ground state and spin waves (4 spins and 3,040 couplings per cell, supercells of some thousands of spins): 6.1 min on 2 vCPUs (Intel Xeon).", "Together these used 68 vCPU-minutes."]}}